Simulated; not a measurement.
{"formula": "GdCr2Al20", "space_group": "Fd-3m", "property": "Bader charges", "method": {"name": "r²SCAN, with Bader's analysis of the density", "program": "our DFT code", "known_error": "In our tests on over 100 crystals, our DFT code's and VASP's mean charges of an element differed by 0.01 e in the median, and by about 0.3 e at most, in perchlorates, where our DFT code's match a calculation with all the electrons."}, "notes": ["Sites are numbered by element in the order of the structure's list, and are given only where an element's atoms differ by 0.05 e or more.", "A Bader charge is not an oxidation state: in a salt it's usually smaller, and in an alloy it also counts how the atoms share the space.", "Our own script averages the atoms' charges, and gives any maximum of the density on a bond between two like atoms of a non-metal or metalloid to those atoms.", "Electrons between the atoms, as in an electride, count as an atom's unless the density has a maximum there.", "The remaining notes are on the crystal's structure and ground state.", "r²SCAN puts the magnetic metals Cr, Fe and Co too low in energy beside many of their compounds, so one that has been made can seem unstable, most of all where that element is among its competing phases.", "r²SCAN can give a metal moments that are too large, or that the real one lacks, and can choose the wrong order."], "structure": {"origin_choice": 2, "cell": {"a": 14.355}, "sites": [["Gd", "8a", 0.125, 0.125, 0.125], ["Cr", "16d", 0.5, 0.5, 0.5], ["Al", "16c", 0, 0, 0], ["Al", "48f", 0.4885, 0.125, 0.125], ["Al", "96g", 0.0584, 0.0584, 0.3264]], "relaxed_in": "r²SCAN", "starting_structure": "a measured one from the Crystallography Open Database"}, "values": {"mean_charges_e": {"Gd": 1.24, "Cr": -1.58, "Al": 0.1}, "charges_of_unlike_sites_e": {"Al1": 0.01, "Al2": 0.24, "Al3": 0.04}, "mean_basin_volumes_Å3": {"Gd": 17.8, "Cr": 19.0, "Al": 15.7}}, "ground_state": {"method": "r²SCAN", "program": "our DFT code", "energy_above_hull_meV_per_atom": 3, "magnetic_order": "ferromagnetic"}, "run_times": {"this_property": ["Our DFT code, r²SCAN single point with Bader charges (46 atoms, 5×5×5 k-mesh, spin-polarised): 3.8 min on 16 vCPUs (AMD EPYC)."]}}